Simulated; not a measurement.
{"formula": "NbPt6Zn", "space_group": "P4/mmm", "property": "relaxed structure and formation energy", "method": {"name": "r²SCAN", "program": "our DFT code", "known_error": "On alloys and other crystals with few anions or none in our tests, it missed measured formation enthalpies by 0.05 eV per atom and volumes by 1.5% on average. Its competing phases and elements may have used any of our builds. Put on one zero, their energies agreed within 0.13 meV per atom in nine of ten, but about one magnetic run in fifty ended in another state."}, "notes": ["A learned potential took the relaxation's first steps, and DFT finished it. No distortion of lower symmetry was looked for, except any that an order of spins or orbitals brings, so the crystal may be unstable against one.", "The values with spin–orbit coupling rest on a further run, with no atom moved. All the others leave it out. In our tests on six compounds, our DFT code and VASP differed by 0.01 eV per atom on average in the coupling's effect on the formation energy.", "The hull is built from a list of measured and predicted phases of these elements, in the same method. Most of those were relaxed by a learned potential and then loosely by DFT, which in a few left the potential's cell as it was.", "In our tests the cohesive energies of 22 transition metals missed by 0.4 eV per atom on average, and a compound carries its elements' errors in proportion.", "The states at the Fermi level are averaged over about 0.1 eV.", "A label such as Pt1 counts that element's sites, in the structure's order.", "The formation energy is relative to bcc Nb, fcc Pt and hcp Zn.", "Our list of phases has no other structure of this formula, so none was compared."], "structure": {"cell": {"a": 3.95, "c": 7.796}, "sites": [["Nb", "1a", 0, 0, 0], ["Pt", "1c", 0.5, 0.5, 0], ["Pt", "1d", 0.5, 0.5, 0.5], ["Pt", "4i", 0, 0.5, 0.2482], ["Zn", "1b", 0, 0, 0.5]], "relaxed_in": "r²SCAN", "before_relaxation": {"source": "a calculated one from the Alexandria database", "space_group": "P4/mmm", "cell": {"a": 3.982, "c": 7.87}, "sites": [["Nb", "1a", 0, 0, 0], ["Pt", "1c", 0.5, 0.5, 0], ["Pt", "1d", 0.5, 0.5, 0.5], ["Pt", "4i", 0, 0.5, 0.248], ["Zn", "1b", 0, 0, 0.5]]}}, "values": {"formation_energy_eV_per_atom": -0.609, "energy_above_hull_meV_per_atom": 0, "cohesive_energy_eV_per_atom": 5.86, "band_gap_eV": 0.0, "states_at_fermi_level_per_eV_per_atom": 0.5, "unenhanced_sommerfeld_coefficient_mJ_per_K2_per_mol_of_atoms": 1.17, "density_g_per_cm3": 18.14, "volume_Å3_per_atom": 15.2, "magnetic_order": "none", "formation_energy_with_spin_orbit_eV_per_atom": -0.584, "band_gap_with_spin_orbit_eV": 0.0, "states_at_fermi_level_with_spin_orbit_per_eV_per_atom": 0.51, "dimensions_of_bonding": 3, "is_polar": false, "nearest_neighbours_Å": {"Nb–Pt": 2.76, "Pt–Pt": 2.76, "Pt–Zn": 2.78}, "neighbours": {"Nb": "12 Pt (8 at 2.76 and 4 at 2.79 Å) [cuboctahedron]", "Pt1": "8 Pt at 2.76 Å and 4 Nb at 2.79 Å [cuboctahedron]", "Pt2": "8 Pt at 2.78 Å and 4 Zn at 2.79 Å [cuboctahedron]", "Pt3": "2 Nb at 2.76 Å, 8 Pt (2 at 2.76, 2 at 2.78 and 4 at 2.79 Å) and 2 Zn at 2.78 Å [cuboctahedron]", "Zn": "12 Pt (8 at 2.78 and 4 at 2.79 Å) [cuboctahedron]"}, "shortest_distances_of_other_pairs_Å": {"Nb–Zn": 3.9, "Nb–Nb": 3.95, "Zn–Zn": 3.95}, "lowest_mixture_of_other_formulas": [{"formula": "NbPt9Zn2", "space_group": "P4/mmm", "share_of_atoms": 0.75, "formation_energy_eV_per_atom": -0.529, "structure_is_from": "Alexandria"}, {"formula": "NbPt3", "space_group": "Pmmn", "share_of_atoms": 0.25, "formation_energy_eV_per_atom": -0.724, "structure_is_from": "the Materials Project"}], "energy_above_that_mixture_meV_per_atom": -32}, "notes_on_the_results": {"notes": ["The relaxed crystal is itself among the listed phases, one from Alexandria.", "No lower state came from starting with parallel spins."]}, "run_times": {"relaxation_and_ground_state": ["The learned potential PET-MAD, first guess at the structure, which DFT may not use (8 atoms): 14 s on 4 vCPUs (AMD EPYC).", "Our DFT code, r²SCAN single point (8 atoms, 64 k-points, spin-polarised): 9 s on 4 vCPUs (AMD EPYC).", "Our DFT code, r²SCAN relaxation (8 atoms, 294 k-points, 4 steps): 11 s on 4 vCPUs (AMD EPYC).", "Our DFT code, r²SCAN single point, 4 runs (8 atoms): from 6 s (294 k-points, light settings) to 13 s (810 k-points) on 4 vCPUs (AMD EPYC), summing to 40 s.", "Our DFT code, r²SCAN single point with band energies (8 atoms, 384 k-points, bands at 186 k-points): 15 s on 4 vCPUs (AMD EPYC).", "Our DFT code, r²SCAN single point with density of states (8 atoms, 144 k-points, 1,152-point k-mesh for the density of states): 14 s on 4 vCPUs (AMD EPYC).", "Our DFT code, r²SCAN+SOC single point with density of states (8 atoms, 144 k-points, 1,152-point k-mesh for the density of states): 19 s on 16 vCPUs (AMD EPYC).", "Together these used 12 vCPU-minutes."]}}